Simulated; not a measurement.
{"formula": "Mg6SiO8", "space_group": "Fm-3m", "property": "Seebeck coefficient against doping and temperature", "of": {"carriers": "holes"}, "method": {"name": "Boltzmann equation at a constant relaxation time, on r²SCAN's bands with spin–orbit coupling", "program": "The DFT code and BoltzTraP2 26.3.1"}, "notes": ["BoltzTraP2 interpolated the bands from 66 k-points that symmetry leaves distinct, and misses further points near the edges by about 1 meV.", "Each mass is that of one parabolic band with as many holes and the same conductivity or Seebeck coefficient.", "While one sign of carrier conducts, the coefficient depends on how the relaxation time changes with energy, and not on its length. The second set of values has scattering in proportion to the density of states, which in doped crystals missed measurements by more, nearly always falling short, and sometimes had the wrong sign.", "Doping only moves the Fermi level in the static crystal's bands, which is crude at 10²¹ per cm³. Phonon drag and polarons are left out, and whether the crystal can be so doped or so heated isn't calculated.", "The remaining notes are on the crystal's structure and ground state.", "The gap in r²SCAN is typically 20 to 30% too narrow, by our tests."], "caution": "Some of these results are doubtful; see the notes after them.", "structure": {"cell": {"a": 8.307}, "sites": [["Mg", "24d", 0, 0.25, 0.25], ["Si", "4a", 0, 0, 0], ["O", "8c", 0.25, 0.25, 0.25], ["O", "24e", 0.2188, 0, 0]], "relaxed_in": "r²SCAN", "starting_structure": "a calculated one from the Alexandria database"}, "values": {"net_doping_per_cm3": [1e+18, 1e+19, 1e+20, 1e+21], "seebeck_coefficient_microvolt_per_K": {"300 K": [808, 609, 411, 216], "600 K": [862, 664, 465, 266], "900 K": [891, 692, 494, 295]}, "seebeck_coefficient_with_scattering_by_density_of_states_microvolt_per_K": {"300 K": [786, 587, 390, 197], "600 K": [842, 644, 446, 247], "900 K": [872, 673, 475, 276]}, "conductivity_over_relaxation_time_1e18_per_ohm_m_s": {"300 K": [0.0068, 0.068, 0.68, 6.8], "600 K": [0.0065, 0.065, 0.65, 6.4], "900 K": [0.0056, 0.056, 0.56, 5.5]}, "fermi_level_below_the_valence_band_top_eV": {"300 K": [-0.18, -0.12, -0.06, 0.0], "600 K": [-0.41, -0.29, -0.17, -0.05], "900 K": [-0.66, -0.48, -0.3, -0.12]}, "conductivity_mass_in_electron_masses": {"300 K": [4.2, 4.2, 4.2, 4.1], "600 K": [4.4, 4.4, 4.4, 4.4], "900 K": [5.0, 5.0, 5.0, 5.1]}, "seebeck_mass_in_electron_masses": {"300 K": [11, 11, 11, 11], "600 K": [8.7, 8.7, 8.7, 8.4], "900 K": [7.2, 7.2, 7.2, 7.0]}, "highest_power_factor_over_relaxation_time_1e10_W_per_m_K2_s": {"300 K": 32, "600 K": 46, "900 K": 48}, "doping_at_that_power_factor_per_cm3": {"300 K": 1e+21, "600 K": 1e+21, "900 K": 1e+21}, "seebeck_coefficient_at_that_power_factor_microvolt_per_K": {"300 K": 216, "600 K": 266, "900 K": 295}, "gap_of_these_bands_eV": 5.86}, "ground_state": {"method": "r²SCAN", "program": "dft", "energy_above_hull_meV_per_atom": 45, "magnetic_order": "none"}, "notes_on_the_results": {"notes": ["The bands have a gap of 5.86 eV, against a gap of 5.86 eV without spin–orbit coupling.", "Within 0.3 eV of their top, the valence bands have maxima at a point near k = (0.23, 0.23, 0) (one valley), at Γ (one valley, 0.05 eV lower) and at L (4 valleys, shared by 2 bands, 0.28 eV lower). Here k is in the reciprocal axes of the conventional cell. Valleys with a barrier of under 15 meV between them count as one.", "The highest power factor is sought among the dopings of 10¹⁷ to 10²¹ per cm³ that give the coefficient the carriers' own sign, and leave the Fermi level within 0.5 eV of the gap. At 300, 600 and 900 K it is still rising at one of those limits."], "on_the_method": {"known_error": "In our only tests with gaps over 1 eV in r²SCAN, on three oxides and TiCoSb, whose gaps reach 2.2 eV, it fell short of all 14 measured coefficients, typically by a third."}}, "run_times": {"this_property": ["r²SCAN+SOC single point with band energies, 2 runs (15 atoms, 4×4×4 k-mesh): 6 s (bands at 20 k-points) and 10 s (bands at 60 k-points) on 16 vCPUs (AMD EPYC).", "r²SCAN+SOC single point with band energies (15 atoms, 4×4×4 k-mesh, bands at 10 k-points): 10 s on 4 vCPUs (AMD EPYC).", "BoltzTraP2, band interpolation and Boltzmann transport (15 atoms, 12 bands, 66 irreducible k-points): 9 s on 4 vCPUs (AMD EPYC).", "BoltzTraP2, band interpolation and search for valleys (15 atoms, 12 bands, 66 irreducible k-points): 4 s on 4 vCPUs (AMD EPYC).", "Together these used 5.8 vCPU-minutes."]}}